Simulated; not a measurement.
{"series": "Selective deposition: RuCp₂ [bis(cyclopentadienyl)ruthenium], after each inhibitor, on two surfaces. The first is bare Ru(0001), and the second is amorphous SiO₂ with 4.1 OH per nm²", "what_changes": "the inhibitor", "about": "These values are gathered from the members' own records, and the series may have further members that aren't given here. A pair of members is compared in the methods that have both. The methods disagree on it if two put it in opposite orders, each by more than any stated margin, and it's otherwise too close to tell if one is within that margin. Signs are counted likewise. A percentage is null where the mean size is within the margin. Agreement between methods doesn't show that they're right.", "quantities": [{"quantity": "the inhibitor's binding energy on the first clean surface less that on the second, in eV, which is negative where the first binds it more strongly", "methods_and_checks": ["Plane-wave PAW DFT, on periodic slabs. Learned potentials quenched any glass and proposed the poses and paths, and r²SCAN+rVV10 refined the lowest, so it gives the structures, bond lengths and charges. The other functionals' energies are single points on those structures, with hybrids only where the slab has a gap. A lower pose or path may exist, and only a few sorts of first reaction were searched. This method's transition states missed our check against measurements: r²SCAN+rVV10 put 18 of 19, mostly of small molecules on silicon and metals, lower against the gas than experiments do, and was off by 0.38 eV on average (76% of their mean size, or 3.7 decades in a rate at 250 °C), and rev-vdW-DF2 by 0.30 eV (59%). A second check judged r²SCAN+rVV10's mean errors by pass marks that we fixed beforehand. Its measurements are mostly of small molecules, and its desorptions mostly of weakly bound ones, near 200 K. The 55 free-energy barriers to desorption from metals were 22% off, mostly too high, which passes, but is no better than guessing one value for all (rev-vdW-DF2 was 30% off, mostly too low, and misses). Without Au and Ag r²SCAN+rVV10's error is 32%, which would miss. The 31 on bare oxides and graphite were 18% off, which passes (rev-vdW-DF2 was 29% off, and misses). The 20 prefactors of desorption were 1.5 decades off, mostly too high, which only just passes, but is no better than guessing one value for all. The 16 free-energy barriers to a first reaction on metals were 26% off, mostly too low, which misses (rev-vdW-DF2 was 26% off, mostly too low, and misses). The 14 free-energy barriers to a layer's decomposition on metals were 51% off, mostly too high, which misses, and is no better than guessing one value for all (rev-vdW-DF2 was 50% off, and misses). The worst was four times too high, in a perfect layer that left its fragments no free site, and 3 more layers gave no value. The 10 chances that a precursor reacts at a collision were 4.2 decades off, too high in 8, which misses, and is no better than guessing one value for all (rev-vdW-DF2 was 4.0 decades off, too high in 8, and misses). About half of those references are our estimates from the dose that saturates a face, whereas the calculation is for its best site. The 12 chances that H₂ or CH₄ reacts at a collision with a metal were 1.6 decades off, too high in 12, which passes (rev-vdW-DF2 was 1.0 decades off, too high in 10, and passes). The 43 full layers' densities were 27% off, which misses. On metals the outcome was right for 42 of 43 molecules that react on heating, and 18 of 27 that leave whole, which misses. Another 5 of its slowest cases hadn't ended. No rate was checked for a precursor of Mo, Ru or Hf, on a native oxide, or for any precursor on a layer. These are calculated steps on ideal slabs, and no forecast of whether or where a film grows, even where the methods agree. A rule that we built on such steps called 22 of 50 published cases of selective deposition rightly (44%), where always saying “no selectivity” gets 25."], "members": [{"member": "AcOH [acetic acid]", "r²SCAN+rVV10": -0.01, "rev-vdW-DF2": 0.13, "optB88-vdW": 0.24}, {"member": "BuSH [butanethiol]", "r²SCAN+rVV10": -1.14, "rev-vdW-DF2": -0.87, "optB88-vdW": -0.57}, {"member": "EtOH [ethanol]", "r²SCAN+rVV10": -0.01, "rev-vdW-DF2": 0.16, "optB88-vdW": 0.26}, {"member": "Hacac [acetylacetone (enol)]", "r²SCAN+rVV10": -1.01, "rev-vdW-DF2": -0.6, "optB88-vdW": -0.2}, {"member": "Si(nPr)(OMe)₃ [trimethoxy(propyl)silane]", "r²SCAN+rVV10": -0.44, "rev-vdW-DF2": -0.07, "optB88-vdW": 0.13}, {"member": "SiMe₂(NMe₂)₂ [bis(dimethylamino)dimethylsilane]", "r²SCAN+rVV10": -0.78, "rev-vdW-DF2": -0.4, "optB88-vdW": -0.21}, {"member": "SiMe₃(NMe₂) [(dimethylamino)trimethylsilane]", "r²SCAN+rVV10": -0.37, "rev-vdW-DF2": -0.04, "optB88-vdW": 0.14}, {"member": "aniline", "r²SCAN+rVV10": -2.34, "rev-vdW-DF2": -2.0, "optB88-vdW": -1.44}, {"member": "butanal", "r²SCAN+rVV10": -0.48, "rev-vdW-DF2": -0.21, "optB88-vdW": 0.08}, {"member": "hexyne [3-hexyne]", "r²SCAN+rVV10": -2.7, "rev-vdW-DF2": -2.38, "optB88-vdW": -2.03}]}]}